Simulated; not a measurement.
{"formula": "Ni2I3Br", "space_group": "C2/m", "property": "magnetic ground state among collinear orders", "method": {"name": "r²SCAN+U+rVV10 (U = 2.4 eV on Ni)", "program": "dft", "known_error": "On oxides and halides with a U in our tests, it told rightly whether a magnet has a net moment or is an antiferromagnet in 158 of 184, missed measured ordered moments by 0.3 μB on average, and gave an order to 10 of 11 that really have none. Its competing phases and elements may have used any of our builds. Put on one zero, their energies agreed within 0.13 meV per atom in nine of ten, but about one magnetic run in fifty ended in another state."}, "notes": ["The moments are spins alone, and a site's is that within a sphere whose radius is about 0.4 of its atom's shortest bond.", "A label such as Ni1 counts that element's sites, in the structure's order.", "The values with spin–orbit coupling rest on a further run, with no atom moved and the spins started along c. All the others leave it out.", "In our tests on five chlorides and bromides, the gap in r²SCAN with a U was up to 1.5 eV too narrow.", "With spin–orbit coupling a gap in r²SCAN+U+rVV10 is usually too narrow, so it needn't be nearer the real one than the gap without."], "caution": "Some of these results are doubtful; see the notes after them.", "values": {"magnetic_order": "antiferromagnetic", "kind_of_order_is_decided_in_this_method": true, "net_moment_μB_per_formula_unit": 0.0, "site_moments_μB": {"Ni1": [1.55, -1.55], "Ni2": [1.53, -1.53], "I1": [0.15, -0.15], "I2": [0.15, -0.15], "I3": [0.15, -0.15], "Br": [0.13, -0.13]}, "with_spin_orbit": {"sizes_of_spin_moments_μB": {"Ni": 1.54, "I": 0.15}}, "without_it_on_the_same_k_points": {"sizes_of_spin_moments_μB": {"Ni": 1.54, "I": 0.15}}, "list_of_orders": [{"order": "the ground state's order (spins opposed in none of the Ni1–Ni2 pairs at 3.83 Å, none of the Ni2–Ni2 pairs at 3.92 Å, none of the Ni1–Ni1 pairs at 3.92 Å and all at 6.88 Å)", "energy_meV_per_magnetic_atom": -5.2}, {"order": "spins opposed in all of the Ni1–Ni2 pairs at 3.83 Å, none of the Ni2–Ni2 pairs at 3.92 Å, none of the Ni1–Ni1 pairs at 3.92 Å and none at 6.88 Å", "energy_meV_per_magnetic_atom": -3.3}, {"order": "spins opposed in none of the Ni1–Ni2 pairs at 3.83 Å, all of the Ni2–Ni2 pairs at 3.92 Å, none of the Ni1–Ni1 pairs at 3.92 Å and all at 6.88 Å", "energy_meV_per_magnetic_atom": -3.2}, {"order": "parallel spins", "energy_meV_per_magnetic_atom": 0}]}, "structure": {"cell": {"a": 17.167, "b": 3.888, "c": 13.394, "beta": 129.65}, "sites": [["Ni", "4i", 0.247, 0, 0.1245], ["Ni", "4i", 0.2525, 0, 0.629], ["I", "4i", 0.1274, 0, 0.1917], ["I", "4i", 0.3681, 0, 0.5492], ["I", "4i", 0.3691, 0, 0.061], ["Br", "4i", 0.1495, 0, 0.7093]], "relaxed_in": "r²SCAN+U+rVV10 (U = 2.4 eV on Ni)", "starting_structure": "a calculated one from the Alexandria database"}, "ground_state": {"method": "r²SCAN+U+rVV10", "program": "dft", "energy_above_hull_meV_per_atom": 12}, "notes_on_the_results": {"notes": ["By their coarse meshes of k-points, the list's energies can be several meV off.", "Spins are parallel out to 6.75 Å, and opposed in all of the Ni1–Ni1 pairs at 6.85 Å and in all of the Ni1–Ni2 pairs at 6.93 Å. The spins form alternating (100) layers, 6.6 Å apart.", "This is the lowest state found from 32 collinear starts. The list's distances and energies, per Ni, are from rougher runs with fewer k-points, on the structure relaxed from parallel spins. With the two compared states relaxed and with the full k-points, this state lies 5.4 meV per Ni below parallel spins. The list leaves out further states, from −3.1 up.", "By our own fit to the orders' energies, the couplings compete. So a non-collinear order, which this search leaves out, may be lower.", "The ground state's band edges weren't searched for again with spin–orbit coupling, so its gap with that may be too wide."]}}